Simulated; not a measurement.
{"formula": "Er", "space_group": "P6_3/mmc", "property": "relaxed structure and ground state", "method": {"name": "BLYP", "program": "our DFT code", "in_general": "The crystal is relaxed with density functional theory in our DFT code, a plane-wave PAW code, using BLYP, a GGA functional, with spin. DFT starts from a learned potential's guess (PET-MAD or PET-OMat) where that lies near the starting structure, and from the starting structure too where the guess goes far. A few collinear magnetic orders are tried wherever a moment survives, and the relaxation keeps the starting symmetry unless such an order lowers it. All this is at 0 K, for perfectly ordered crystals, without zero-point energy, spin–orbit coupling, a Hubbard U or long-range dispersion forces.", "caveats": ["Holding 4f in the core can leave false steps in formation energy against La and Lu, which keep it in the valence. We haven't measured them in BLYP. A frozen 4f shell overstates the lanthanides' contraction. In our r²SCAN tests against measured cells, insulators' volumes were typically 2% too large with Pr or Nd and 1 to 2% too small with Dy to Tm, against 0.5% too large with Y, La or Lu.", "Our PAW files hold the 4f electrons of Er in the core, as those of a trivalent ion, so its 4f moments and levels are left out unless a method treats that shell by name."]}, "notes": ["Er is calculated as trivalent, with its 4f electrons held in the core, so their moment and levels are left out. Its PAW file is pslibrary's, regenerated by Quantum ESPRESSO 7.5's atomic code with an added f projector that was set by agreement with VASP.", "Holding 4f in the core can leave false steps in formation energy against La and Lu, which keep it in the valence. We haven't measured them in BLYP. A frozen 4f shell overstates the lanthanides' contraction. In our r²SCAN tests against measured cells, insulators' volumes were typically 2% too large with Pr or Nd and 1 to 2% too small with Dy to Tm, against 0.5% too large with Y, La or Lu."], "values": {"volume_Å3_per_atom": 31.7, "density_g_per_cm3": 8.76, "formation_energy_eV_per_atom": 0.0, "band_gap_eV": 0.0, "magnetic_order_without_4f_moments": "none"}, "structure": {"cell": {"a": 3.616, "c": 5.598}, "sites": [["Er", "2c", "1/3", "2/3", 0.25]], "relaxed_in": "BLYP", "starting_structure": "a measured one from the Crystallography Open Database", "before_relaxation": {"space_group": "P6_3/mmc", "cell": {"a": 3.559, "c": 5.587}, "sites": [["Er", "2c", "1/3", "2/3", 0.25]]}}, "measured": ["Measured at an unlisted temperature: a = 3.559 Å and c = 5.587 Å (Spedding et al., Acta Crystallographica, 1956; COD 9010995). The relaxed volume is 3.4% larger."], "notes_on_the_results": {"notes": ["Relaxed Er: space group P6_3/mmc, 2 atoms in the primitive cell, 31.70 Å³ per atom, 8.76 g/cm³", "Neighbours: Er has 12 Er (6 at 3.49 and 6 at 3.62 Å) [anticuboctahedron].", "Formation energy: 0.000 eV per atom, from hcp Er (space group P6_3/mmc).", "Magnetism: no moments. No lower state came from starting with parallel or opposed spins. Er's 4f moment is left out, since its 4f electrons are held in the core.", "Band gap (BLYP): none, so it is a metal. The density of states at the Fermi level, averaged over about 0.1 eV, is 1.77 per eV per atom."]}, "run_times": {"this_calculation": ["Our DFT code, BLYP single point, 6 runs: from 1 s (2 atoms, 196 k-points, spin-polarised) to 7 s (4 atoms, 576 k-points, spin-polarised, light settings) on 4 vCPUs (AMD EPYC), summing to 23 s.", "Our DFT code, BLYP relaxation, 2 runs (2 atoms): 6 s (1,764 k-points, 7 steps) and 7 s (3,888 k-points, 3 steps) on 4 vCPUs (AMD EPYC).", "Our DFT code, BLYP single point with band energies (2 atoms, 847 k-points, bands at 259 k-points): 3 s on 4 vCPUs (AMD EPYC).", "Together these used 2.6 vCPU-minutes."]}}